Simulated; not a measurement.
{"formula": "Mn3Fe2O8", "space_group": "C2/m", "property": "magnetic ground state among collinear orders", "method": {"name": "r²SCAN+U (U = 1.7 eV on Mn and 2.5 eV on Fe)", "program": "dft", "known_error": "On oxides and halides with a U in our tests, it told rightly whether a magnet has a net moment or is an antiferromagnet in 158 of 184, missed measured ordered moments by 0.3 μB on average, and gave an order to 10 of 11 that really have none. Its competing phases and elements may have used any of our builds. Put on one zero, their energies agreed within 0.13 meV per atom in nine of ten, but about one magnetic run in fifty ended in another state."}, "notes": ["The moments are spins alone, and a site's is that within a sphere whose radius is about 0.4 of its atom's shortest bond.", "A label such as Mn1 counts that element's sites, in the structure's order.", "In our tests on oxides, the gap in r²SCAN with a U missed measured ones by 0.5 eV on average, and was about as often too wide as too narrow."], "caution": "Some of these results are doubtful; see the notes after them.", "values": {"magnetic_order": "ferrimagnetic", "kind_of_order_is_decided_in_this_method": true, "net_moment_μB_per_formula_unit": 1.0, "magnetisation_T": 0.086, "site_moments_μB": {"Mn1": 2.66, "Mn2": 2.61, "Fe": -3.39, "O1": -0.05, "O3": -0.08}, "list_of_orders": [{"order": "the ground state's order (spins opposed in none of the Mn2–Mn2 pairs at 2.80 Å, none of the Mn1–Mn2 pairs at 2.86 Å, all of the Fe–Mn1 pairs at 3.06 Å and none of the Fe–Fe pairs at 3.24 Å)", "energy_meV_per_magnetic_atom": -39}, {"order": "spins opposed in none of the Mn2–Mn2 pairs at 2.80 Å, none of the Mn1–Mn2 pairs at 2.86 Å, none of the Fe–Mn1 pairs at 3.06 Å and all of the Fe–Fe pairs at 3.24 Å", "energy_meV_per_magnetic_atom": -37}, {"order": "spins opposed in all of the Mn2–Mn2 pairs at 2.80 Å, none of the Mn1–Mn2 pairs at 2.86 Å, all of the Fe–Mn1 pairs at 3.06 Å and half of the Fe–Fe pairs at 3.24 Å", "energy_meV_per_magnetic_atom": -25}, {"order": "parallel spins", "energy_meV_per_magnetic_atom": 0}]}, "structure": {"cell": {"a": 9.936, "b": 5.691, "c": 4.916, "beta": 102.58}, "sites": [["Mn", "2a", 0, 0, 0], ["Mn", "4h", 0, 0.2553, 0.5], ["Fe", "4i", 0.2888, 0, 0.8884], ["O", "4i", 0.0998, 0, 0.3739], ["O", "4i", 0.3958, 0, 0.5984], ["O", "8j", 0.1135, 0.2263, 0.8698]], "relaxed_in": "r²SCAN+U (U = 1.7 eV on Mn and 2.5 eV on Fe)", "starting_structure": "a calculated one from the Alexandria database"}, "ground_state": {"method": "r²SCAN+U", "program": "dft", "energy_above_hull_meV_per_atom": 73}, "notes_on_the_results": {"notes": ["By their coarse meshes of k-points, the list's energies can be several meV off.", "Another structure of this formula, one built by analogy with a form of Co₂Mn₃O₈, in space group Pmn2_1, lies 30 meV per atom below the crystal.", "Spins are parallel out to 2.91 Å, and opposed in all of the Fe–Mn1 pairs at 3.04 Å and in none of the Fe–Fe pairs at 3.20 Å.", "This is the lowest state found from 27 collinear starts. The list's distances and energies, per Mn or Fe atom, are from rougher runs with fewer k-points, on the structure relaxed from parallel spins. With the two compared states relaxed and with the full k-points, this state lies 43 meV per Mn or Fe atom below parallel spins. The list leaves out further states, from −25 up.", "The electrons with a U may settle in several states, and this is the lowest that a search found in this cell."]}}